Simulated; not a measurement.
{"formula": "InGeNbO6", "space_group": "P4_2nm", "property": "phonon spectrum", "method": {"name": "harmonic phonons by finite displacements in r²SCAN", "program": "The DFT code for the forces and phonopy 4.13 for the interpolation, with our own scripts for the force constants and sums", "known_error": "In our tests of r²SCAN on insulators without moments, the highest optical frequency at Γ, without any longitudinal shift, was typically 1.3% from the measured one (91 crystals) and the entropy at 298 K 1.2% (62), with nine in ten within about 6 and 4%, but one soft polar mode was 30% too low."}, "notes": ["The force constants are from frozen waves at 6 distinct wavevectors, on a superlattice that is at least 9 Å across.", "The LO–TO splitting is from Born charges and ε∞ found by perturbation theory with r²SCAN.", "On a superlattice under 10 Å across the displacements may be off by 5% or more, since it has few of the long waves on which they rest.", "The sums over the modes are given whether or not the crystal survives to each temperature, and leave out anharmonicity and thermal expansion.", "An instability between the calculated wavevectors could be missed, as could a weak one to a uniform strain.", "The Debye temperature is that of a Debye spectrum with the same mean frequency, and can lie far from the usual one, which rests on the sound waves.", "The dispersion's lines are in the reciprocal axes of the conventional cell, and run from Γ up to the wave that doubles the primitive cell. A point with * is interpolated, which is least sure for the lowest branches, and can make a real mode imaginary. At ζ = 0 the longitudinal modes have their shift for that direction. On a superlattice under 10 Å across, a low mode with * can be off by half or more, as one was in our test of HfVGe.", "The remaining notes are on the crystal's structure and ground state.", "The gap in r²SCAN is typically 20 to 30% too narrow, by our tests."], "values": {"has_imaginary_modes": false, "highest_frequency_cm-1": 828, "optical_frequencies_at_gamma_cm-1": [86, 86, 118, 118, 131, 148, 187, 187, 189, 249, 249, 256, 256, 258, 260, 265, 284, 288, 288, 297, 297, 316, 316, 319, 334, 378, 413, 413, 433, 445, 455, 455, 489, 489, 498, 519, 524, 529, 529, 531, 537, 537, 621, 632, 633, 633, 678, 713, 724, 803, 828], "frequencies_at_zone_boundary_cm-1": {"Z": [55, 55, 68, 68, 116, 116, 148, 148, 155, 155, 184, 184, 208, 208, 241, 241, 265, 265, 285, 285, 293, 293, 300, 300, 322, 322, 336, 336, 419, 419, 440, 440, 441, 441, 489, 489, 504, 504, 528, 528, 534, 534, 536, 536, 624, 624, 633, 633, 685, 685, 730, 730, 821, 821], "M": [72, 72, 87, 87, 121, 121, 129, 129, 173, 173, 202, 202, 244, 244, 253, 253, 268, 268, 283, 283, 322, 322, 324, 324, 333, 333, 348, 348, 375, 375, 426, 426, 430, 430, 461, 461, 465, 465, 492, 492, 517, 517, 536, 536, 562, 562, 633, 633, 711, 711, 763, 763, 797, 797], "A": [76, 76, 92, 92, 111, 111, 174, 174, 180, 180, 204, 215, 222, 222, 238, 244, 244, 250, 266, 266, 322, 323, 329, 336, 339, 348, 356, 356, 378, 378, 432, 432, 441, 441, 461, 465, 466, 466, 468, 468, 496, 538, 540, 540, 564, 564, 632, 632, 693, 728, 754, 770, 792, 800], "R": [105, 105, 138, 138, 142, 142, 152, 152, 172, 172, 192, 192, 226, 226, 241, 241, 254, 254, 276, 276, 281, 281, 296, 296, 344, 344, 360, 360, 388, 388, 412, 412, 421, 421, 451, 451, 482, 482, 497, 497, 532, 532, 586, 586, 607, 607, 642, 642, 695, 695, 773, 773, 799, 799], "X": [108, 108, 119, 119, 150, 150, 160, 160, 168, 168, 178, 178, 218, 218, 237, 237, 263, 263, 289, 289, 295, 295, 308, 308, 337, 337, 358, 358, 369, 369, 402, 402, 449, 449, 454, 454, 477, 477, 501, 501, 530, 530, 571, 571, 607, 607, 650, 650, 696, 696, 765, 765, 807, 807]}, "dispersion_cm-1": {"(ζ, 0, 0)": {"ζ = 0": [0, 0, 0, 86, 86, 118, 118, 131, 148, 187, 189, 191, 249, 251, 256, 258, 260, 265, 281, 284, 288, 296, 297, 316, 316, 319, 334, 378, 396, 413, 418, 433, 445, 455, 459, 489, 498, 506, 519, 524, 529, 529, 531, 537, 598, 621, 632, 633, 678, 713, 724, 786, 803, 828], "ζ = 1/4*": [62, 91, 101, 106, 118, 127, 129, 140, 160, 175, 178, 194, 213, 233, 255, 265, 267, 273, 274, 284, 295, 309, 309, 313, 313, 318, 337, 369, 393, 396, 413, 427, 436, 452, 455, 470, 479, 489, 495, 513, 531, 535, 548, 571, 607, 610, 619, 656, 701, 706, 723, 789, 800, 819], "ζ = 1/2": [108, 108, 119, 119, 150, 150, 160, 160, 168, 168, 178, 178, 218, 218, 237, 237, 263, 263, 289, 289, 295, 295, 308, 308, 337, 337, 358, 358, 369, 369, 402, 402, 449, 449, 454, 454, 477, 477, 501, 501, 530, 530, 571, 571, 607, 607, 650, 650, 696, 696, 765, 765, 807, 807]}, "(ζ, ζ, 0)": {"ζ = 0": [0, 0, 0, 86, 86, 118, 118, 131, 148, 187, 189, 191, 249, 251, 256, 258, 260, 265, 281, 284, 288, 296, 297, 316, 316, 319, 334, 378, 396, 413, 418, 433, 445, 455, 459, 489, 498, 506, 519, 524, 529, 529, 531, 537, 598, 621, 632, 633, 678, 713, 724, 786, 803, 828], "ζ = 1/4*": [69, 83, 85, 121, 122, 130, 145, 157, 175, 182, 191, 195, 204, 224, 234, 264, 273, 277, 280, 292, 295, 305, 312, 314, 319, 325, 338, 362, 386, 391, 409, 418, 430, 440, 455, 476, 482, 488, 490, 504, 528, 535, 549, 559, 592, 600, 631, 639, 690, 718, 738, 782, 798, 818], "ζ = 1/2": [72, 72, 87, 87, 121, 121, 129, 129, 173, 173, 202, 202, 244, 244, 253, 253, 268, 268, 283, 283, 322, 322, 324, 324, 333, 333, 348, 348, 375, 375, 426, 426, 430, 430, 461, 461, 465, 465, 492, 492, 517, 517, 536, 536, 562, 562, 633, 633, 711, 711, 763, 763, 797, 797]}, "(0, 0, ζ)": {"ζ = 0": [0, 0, 0, 86, 86, 118, 118, 131, 148, 187, 187, 189, 249, 249, 256, 256, 258, 262, 265, 284, 288, 288, 297, 297, 316, 316, 319, 338, 413, 413, 433, 445, 455, 455, 489, 489, 498, 510, 524, 529, 529, 530, 537, 537, 619, 632, 633, 633, 678, 693, 724, 737, 814, 828], "ζ = 1/4*": [33, 33, 77, 80, 80, 117, 117, 138, 162, 177, 186, 186, 221, 244, 244, 244, 262, 262, 271, 287, 287, 298, 298, 312, 314, 319, 319, 341, 415, 415, 435, 444, 448, 448, 489, 489, 499, 508, 526, 530, 532, 532, 537, 537, 620, 630, 633, 633, 680, 691, 726, 735, 816, 826], "ζ = 1/2": [55, 55, 68, 68, 116, 116, 148, 148, 155, 155, 184, 184, 208, 208, 241, 241, 265, 265, 285, 285, 293, 293, 300, 300, 322, 322, 336, 336, 419, 419, 440, 440, 441, 441, 489, 489, 504, 504, 528, 528, 534, 534, 536, 536, 624, 624, 633, 633, 685, 685, 730, 730, 821, 821]}}, "density_of_states": {"bin_width_cm-1": 50, "percent_of_modes": [0, 4, 9, 9, 7, 11, 10, 6, 8, 10, 6, 4, 6, 2, 3, 4, 3]}, "mean_frequency_cm-1": 386, "mean_frequency_by_element_cm-1": {"In": 175, "Ge": 266, "Nb": 250, "O": 463}, "debye_temperature_of_the_mean_frequency_K": 740, "widest_gap_cm-1": 17, "branch_groups": [{"branches": 48, "range_cm-1": [0, 661], "kinetic_energy_percent": {"O": 63, "In": 12, "Ge": 12, "Nb": 12}}, {"branches": 6, "range_cm-1": [678, 828], "kinetic_energy_percent": {"O": 96}}], "zero_point_energy_meV_per_atom": 71.7, "vibrational_free_energy_meV_per_atom": {"50 K": 72, "100 K": 71, "200 K": 63, "298 K": 49, "600 K": -30, "1000 K": -189}, "vibrational_entropy_J_per_K_mol_atoms": {"50 K": 0.8, "100 K": 3.6, "200 K": 10.7, "298 K": 17.3, "600 K": 31.9, "1000 K": 44.0}, "isochoric_heat_capacity_J_per_K_mol_atoms": {"50 K": 2.1, "100 K": 6.6, "200 K": 14.2, "298 K": 18.4, "600 K": 22.9, "1000 K": 24.2}, "isochoric_specific_heat_at_298_K_J_per_g_K": 0.441, "mean_on_site_force_constant_N_per_m": {"In": 273, "Ge": 373, "Nb": 452, "O": 233}, "rms_displacement_along_one_axis_at_298_K_Å": {"In": 0.064, "Ge": 0.058, "Nb": 0.057, "O": 0.073}, "rms_displacement_along_one_axis_at_0_K_Å": {"In": 0.033, "Ge": 0.034, "Nb": 0.031, "O": 0.053}, "rms_displacement_by_axis_at_298_K_Å": {"In": {"c": 0.054, "perpendicular to c": 0.068}, "Ge": {"c": 0.052, "perpendicular to c": 0.06}, "Nb": {"c": 0.05, "perpendicular to c": 0.061}, "O": {"c": 0.067, "perpendicular to c": 0.075}}}, "structure": {"cell": {"a": 4.687, "c": 9.209}, "sites": [["In", "2a", 0, 0, 0], ["Ge", "2a", 0, 0, 0.3312], ["Nb", "2a", 0, 0, 0.6699], ["O", "4c", 0.1794, 0.1794, 0.4915], ["O", "4c", 0.1988, 0.1988, 0.1831], ["O", "4c", 0.2131, 0.2131, 0.8165]], "relaxed_in": "r²SCAN", "starting_structure": "a calculated one from the Alexandria database"}, "ground_state": {"method": "r²SCAN", "program": "dft", "energy_above_hull_meV_per_atom": 67, "magnetic_order": "none"}, "notes_on_the_results": {"notes": ["The optical frequencies at Γ are without the shift of the longitudinal modes, which takes none above the highest.", "The zone's boundary is listed only where a wave doubles the cell. The softest mode there has 31% of its kinetic energy on Nb, 29% on In, 21% on Ge and 19% on O, and moves the atoms mostly perpendicular to c."]}, "run_times": {"this_property": ["r²SCAN single point, 19 runs (18 atoms, 64 k-points): 11 to 33 s each on 4 vCPUs, summing to 8.1 min.", "r²SCAN single point, 55 runs (36 atoms, 32 k-points): 8 to 28 s each on 16 vCPUs, summing to 15 min.", "r²SCAN DFPT permittivity and Born charges with their ground state (18 atoms, 64 k-points, further k-points of its own for the field's response): 25 s on 16 vCPUs (Intel Xeon).", "phonopy, phonon spectrum and thermal properties from given force constants (18 atoms): 5 s on 4 vCPUs (Intel Xeon).", "phonopy, phonon density of states from given force constants (18 atoms): 2 s on 4 vCPUs (Intel Xeon).", "phonopy, phonon dispersion from given force constants (18 atoms): 2 s on 4 vCPUs (Intel Xeon).", "Together these used 4.6 vCPU-hours."]}}